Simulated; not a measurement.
{"formula": "CrRu6Ga5", "space_group": "Cmmm", "property": "Mössbauer parameters", "of": {"nucleus": "99Ru"}, "method": {"name": "r²SCAN", "program": "dft", "known_error": "In our tests its isomer shifts missed 11 measured ones by 0.06 mm/s on average, of a range of 1.9."}, "notes": ["The parameters are for atoms at rest. Velocities are for the γ ray of 89.4 keV. The coupling is eQVzz, for the excited level's tabulated quadrupole moment Q of +231 mb (Stone, IAEA, INDC(NDS)-0833, 2021). A site's number counts its element's sites in the structure's order.", "The hyperfine field rests on the calculated magnetic order, leaves out its orbital and dipolar parts, which can be as large, and isn't given as a value. In our tests on two oxides, with parallel spins, it was 0.9 and 2.9 times the measured one.", "The isomer shift is against Ru metal, from the density at the nucleus by a straight line that is fitted to the measured shifts of 11 sites. Four of those are complex ions, which we calculated in salts of our own choice. We haven't compared this nucleus's calculated couplings with measured ones.", "The gradients are those of the magnetic state, whose order, uneven filling of the orbitals or slight distortion can give a site a gradient or an asymmetry that the structure's symmetry forbids.", "The remaining notes are on the crystal's structure and ground state.", "r²SCAN can give a metal moments that are too large, or that the real one lacks, and can choose the wrong order."], "structure": {"cell": {"a": 4.24, "b": 12.698, "c": 6.004}, "sites": [["Cr", "2a", 0, 0, 0], ["Ru", "4l", 0, 0.5, 0.2548], ["Ru", "8n", 0, 0.1685, 0.2496], ["Ga", "2d", 0, 0, 0.5], ["Ga", "4i", 0, 0.3384, 0], ["Ga", "4j", 0, 0.3345, 0.5]], "relaxed_in": "r²SCAN", "starting_structure": "a calculated one from the Alexandria database"}, "values": {"sites": {"Ru1": {"isomer_shift_mm_per_s": -0.46, "quadrupole_coupling_mm_per_s": 0.14, "Vzz_1e21_V_per_m2": 1.79, "asymmetry": 0.27, "Vzz_axis": "along a", "contact_hyperfine_field_T": null}, "Ru2": {"isomer_shift_mm_per_s": -0.52, "quadrupole_coupling_mm_per_s": 0.1, "Vzz_1e21_V_per_m2": 1.28, "asymmetry": 0.42, "Vzz_axis": "towards a neighbouring Ga", "contact_hyperfine_field_T": null}}, "mean_isomer_shift_mm_per_s": -0.5}, "ground_state": {"method": "r²SCAN", "program": "dft", "energy_above_hull_meV_per_atom": 0, "magnetic_order": "ferromagnetic"}, "notes_on_the_results": {"notes": ["At Ru1 the calculation gives a contact hyperfine field of +3.2 T, counted as positive along the crystal's net spin moment.", "At Ru2 the calculation gives a contact hyperfine field of +3.1 T, counted as positive along the crystal's net spin moment.", "By Löwdin's projections, Ru1's d orbitals hold 7.49 electrons, and dxy + dx²−y² − (dxz + dyz)/2 − dz² is +0.04, with z along the axis of Vzz; Ru2's d orbitals hold 7.48 electrons, and dxy + dx²−y² − (dxz + dyz)/2 − dz² is +0.03, with z along the axis of Vzz. These counts move charge from anions to cations, so they compare only between sites with like neighbours, and to about 0.03 electron. A positive imbalance makes Vzz more positive, but uneven p orbitals, which aren't counted, often outweigh it."]}, "run_times": {"this_property": ["r²SCAN single point with electric field gradients, 2 runs (12 atoms, spin-polarised): 54 s (540 k-points) and 1.7 min (1,152 k-points) on 16 vCPUs (AMD EPYC).", "r²SCAN single point (12 atoms, 640 k-points, spin-polarised): 71 s on 16 vCPUs (AMD EPYC).", "Together these used 61 vCPU-minutes."]}}